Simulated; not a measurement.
{"formula": "VFe6Si5", "space_group": "Immm", "property": "altermagnetism and spin splitting", "method": {"name": "r²SCAN", "program": "dft", "known_error": "Its classing of a given order agreed with a second analysis for all 137 antiferromagnets in our tests, so it is as sure as the calculated order and structure."}, "notes": ["The remaining notes are on the crystal's structure and ground state.", "r²SCAN puts the magnetic metals Cr, Fe and Co too low in energy beside many of their compounds, so one that has been made can seem unstable, most of all where that element is among its competing phases.", "r²SCAN can give a metal moments that are too large, or that the real one lacks, and can choose the wrong order."], "caution": "The crystal's structure or ground state is in some doubt; see the notes after the results.", "structure": {"cell": {"a": 3.913, "b": 5.444, "c": 11.78}, "sites": [["V", "2a", 0, 0, 0], ["Fe", "4h", 0, 0.245, 0.5], ["Fe", "8l", 0, 0.2528, 0.1685], ["Si", "2d", 0.5, 0, 0.5], ["Si", "4i", 0, 0, 0.3319], ["Si", "4j", 0.5, 0, 0.1647]], "relaxed_in": "r²SCAN", "starting_structure": "a guess, made by putting other elements into another crystal's structure, and relaxing or resizing it with learned potentials"}, "values": {"is_altermagnet": false, "largest_spin_moment_within_a_sphere_μB": 0.7, "best_other_order_less_best_altermagnet_meV_per_magnetic_atom": -27}, "ground_state": {"method": "r²SCAN", "program": "dft", "energy_above_hull_meV_per_atom": 7, "magnetic_order": "antiferromagnetic"}, "notes_on_the_results": {"notes": ["In the calculated order, spins are opposed in all of the Fe1–Fe1 pairs at 2.67 Å and in all of the Fe2–Fe2 pairs at 2.69 Å. An element's sites are numbered as they come in the structure. The real crystal's pattern can be another.", "It isn't an altermagnet, since a translation takes one spin's atoms to the other's, which makes the two spins' bands the same at every k-point. Of the orders that were searched, the best altermagnet lies 27 meV per Fe higher. That compares the best order of each sort on the structure and k-points of the search's rougher runs, and so leaves out what each gains by relaxing.", "The remaining notes are on the crystal's structure and ground state.", "In its magnetic order, a distortion strains the crystal by up to 1.6%, which is averaged out in the structure that is given."]}}